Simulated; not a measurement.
{"formula": "NdSm4N5", "space_group": "I4", "property": "electric field gradients and quadrupole couplings", "method": {"name": "r²SCAN", "program": "our DFT code", "known_error": "In our tests on 74 crystals, 83 quadrupole couplings of various elements lay typically 10% from the measured ones, and within 25% four times in five, though small ones can be far off."}, "notes": ["The gradients are for atoms at rest. Vzz is the tensor's principal value of largest size. A coupling is the size of eQVzz/h, for the isotope's tabulated quadrupole moment Q (Stone, IAEA, INDC(NDS)-0833, 2021). A site's number counts its element's sites in the structure's order.", "Any hyperfine field from the 4f moments of Nd and Sm is left out.", "The remaining notes are on the crystal's structure and ground state.", "The crystal's structure is within 0.1 Å of space group I4/m.", "Nd and Sm are calculated as trivalent, with their 4f electrons held in the core, so those moments and levels are left out. Their PAW files are pslibrary's, regenerated with an added f projector that was set by agreement with VASP.", "Sm's empty 4f level may really lie below the conduction band, and narrow the gap."], "caution": "The crystal's structure or ground state is in some doubt; see the notes after the results.", "values": {"sites": {"Nd": {"Vzz_1e21_V_per_m2": null}, "Sm": {"Vzz_1e21_V_per_m2": null}, "N1": {"Vzz_1e21_V_per_m2": -0.45, "asymmetry": 0.0, "Vzz_axis": "along c (towards a neighbouring Nd)", "isotope": "14N", "quadrupole_coupling_size_MHz": 0.221, "highest_NQR_line_MHz": 0.166}, "N2": {"Vzz_1e21_V_per_m2": -0.22, "asymmetry": 0.14, "Vzz_axis": "at right angles to c (along its bonds to Nd and Sm)", "isotope": "14N", "quadrupole_coupling_size_MHz": 0.108, "highest_NQR_line_MHz": 0.084}}}, "structure": {"cell": {"a": 8.018, "c": 5.081}, "sites": [["Nd", "2a", 0, 0, 0], ["Sm", "8c", 0.0997, 0.3006, 0.4995], ["N", "2a", 0, 0, 0.5069], ["N", "8c", 0.101, 0.3029, 0.0094]], "relaxed_in": "r²SCAN", "starting_structure": "a calculated one from the Alexandria database"}, "ground_state": {"method": "r²SCAN", "program": "our DFT code", "energy_above_hull_meV_per_atom": 2, "magnetic_order_without_4f_moments": "none"}, "notes_on_the_results": {"notes": ["In 10²¹ V/m², Vzz comes out as −2.23 (asymmetry 0.00) at Nd and −1.58 (asymmetry 0.15) at Sm. That isn't given as a value, since the 4f electrons are frozen as a round shell, which leaves out their own gradient.", "By Löwdin's projections, N1's p orbital along the axis of Vzz holds 1.41 electrons, and the two across it 1.40 each on average; N2's p orbital along the axis of Vzz holds 1.41 electrons, and the two across it 1.41 each on average. These counts move charge from anions to cations, so they compare only between sites with like neighbours, and to about 0.03 electron. In our tests an imbalance of under 0.2 electron followed the gradient poorly.", "The remaining notes are on the crystal's structure and ground state.", "In r²SCAN, a gap as narrow as this crystal's is often half the real one, or less."]}, "run_times": {"this_property": ["Our DFT code, r²SCAN single point with electric field gradients (10 atoms, 256 k-points): 18 s on 4 vCPUs (Intel Xeon).", "Our DFT code, r²SCAN single point (10 atoms, 256 k-points): 24 s on 4 vCPUs (Intel Xeon).", "Together these used 2.8 vCPU-minutes."]}}